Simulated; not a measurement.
{"formula": "BaIr2Sn2", "space_group": "P4/nmm", "property": "orbital make-up of the electronic states", "method": {"name": "r²SCAN, with Löwdin's projections of the states", "program": "our DFT code", "known_error": "In our tests on 61 crystals, our DFT code and VASP agreed within 0.05 eV on a centre and 1 point on a share nine times in ten, but another choice of orbitals often changes a share by 10 to 60% of itself, and typically moves a centre by 0.1 eV, or by 0.3 for an early metal's d and 0.7 for a metal's p."}, "notes": ["Our DFT code projects the states on free atoms' orbitals, made orthogonal by Löwdin's method, and our own script averages over energy, so counts and shares are approximate.", "A shell's centre is the mean energy of the middle 80% of its filled states, over all its element's atoms, and its marks are the means around their 10% and 90% points. Its count includes its share of the bonds, so a formally empty shell has one too.", "Energies are from the Fermi level, and states are counted down to −12 eV, or −17 for Ba 5p, Sn 5s and Sn 5p. A shell may have gaps between its marks, so its centre is a mean and needn't be a level. Weight in a distant band can pull a mark far out, and the centre too.", "Densities of states are of both spins, and are converged to about 5%, except beside narrow peaks and in dips. Those at the Fermi level are averaged over about 0.1 eV, so beside a steep edge they take in its tail.", "The rest of the states lies in shells that aren't named, such as most elements' outer s, or in no orbital, as between the atoms. Most metals' empty p shells aren't projected on, so their neighbours' counts and shares take in part of that weight.", "The empty d shell of Ba is projected on for the shares, and not for the counts.", "The d shell of Ba is wide enough to take in part of the neighbours' states, so its weight at the Fermi level can be too high.", "These states are calculated without spin–orbit coupling, which would split Ba 5p, Ir 5d and Sn 5p."], "values": {"filled_shells": {"Ba 5p": {"electrons_per_atom": 6.0, "centre_eV": -13.25, "lower_mark_eV": -13.4, "upper_mark_eV": -12.1}, "Ir 5d": {"electrons_per_atom": 8.3, "centre_eV": -2.44, "lower_mark_eV": -4.2, "upper_mark_eV": -1.2}, "Sn 5s": {"electrons_per_atom": 1.5, "centre_eV": -7.82, "lower_mark_eV": -9.6, "upper_mark_eV": -2.8}, "Sn 5p": {"electrons_per_atom": 2.8, "centre_eV": -3.39, "lower_mark_eV": -6.8, "upper_mark_eV": -0.7}}, "states_at_the_fermi_level_per_eV_per_atom": 0.53, "mean_states_per_eV_per_atom_in_ranges_from_the_fermi_level": {"−1.5 to 0 eV": 0.56, "−0.3 to 0 eV": 0.48, "0 to 0.3 eV": 0.61, "0 to 1.5 eV": 0.54}, "shares_at_the_fermi_level_percent": {"Ir 5d": 38, "Sn 5p": 32, "Ba 5d": 17, "Sn 5s": 4, "the rest": 8}, "states_at_the_fermi_level_per_eV_per_atom_of_its_element": {"Ba 5d": 0.45, "Ir 5d": 0.5, "Sn 5s": 0.057, "Sn 5p": 0.43}}, "structure": {"origin_choice": 2, "cell": {"a": 4.592, "c": 11.035}, "sites": [["Ba", "2c", 0.25, 0.25, 0.2459], ["Ir", "2a", 0.75, 0.25, 0], ["Ir", "2c", 0.25, 0.25, 0.6276], ["Sn", "2b", 0.75, 0.25, 0.5], ["Sn", "2c", 0.25, 0.25, 0.8755]], "relaxed_in": "r²SCAN", "starting_structure": "a calculated one from the Open Quantum Materials Database"}, "ground_state": {"method": "r²SCAN", "program": "our DFT code", "energy_above_hull_meV_per_atom": 14, "magnetic_order": "none"}, "notes_on_the_results": {"notes": ["Within 1.5 eV of the Fermi level the density of states, per eV and atom and averaged over about 0.1 eV, is highest (1.04) at the lower end of that range. Within 1.5 eV of the Fermi level it is lowest (0.33) at the upper end of that range."]}, "run_times": {"this_property": ["Our DFT code, r²SCAN single point with density of states, 2 runs (10 atoms, 256 k-points, 1,176-point k-mesh for the density of states): 19 to 20 s each on 16 vCPUs (AMD EPYC).", "Of these, the runs added for the analysis of the shells (methods run: r²SCAN) used 5.1 vCPU-minutes.", "Of these, the runs added for the analysis of the Fermi level (methods run: r²SCAN) used 5.3 vCPU-minutes.", "A calculation may also rest on runs that weren't added for it."]}}